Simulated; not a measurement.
{"molecule": "Ta(NtBu)F", "what": "How (tert-butylimido)fluorotantalum ionises, takes up an electron and breaks into ions, in the gas", "formula": "C4H9FNTa", "ligands": {"NtBu": "tert-butylimido"}, "about": "Each species is calculated as one molecule in vacuum, in its lowest form found. Molecules are chosen to fill series, and some have never been made.", "series": ["The ions of M(NtBu)F, in the gas", "The ions of Ta(NtBu)X, in the gas", "The ions of Ta(NtBu)Fₙ, in the gas", "Ions by the loss of NtBu from M(NtBu)F, in the gas", "Ions by the loss of NtBu from Ta(NtBu)X, in the gas", "Ions by the loss of NtBu from Ta(NtBu)Fₙ, in the gas", "Ions by the loss of F from M(NtBu)F, in the gas", "Ions by the loss of X from Ta(NtBu)X, in the gas", "Ions by the loss of F from Ta(NtBu)Fₙ, in the gas"], "method": {"program": "PySCF 2.15.1, with density fitting. Our own code converges most of its orbitals, by direct minimisation, moves the atoms, and does some of its sums in a faster order.", "structures": "Relaxed in ωB97X-D3(BJ) and def2-TZVP (def2-SVP on C and H past 12 atoms), with core potentials beyond Kr, and with diffuse s and p functions for an anion. Differences of its forces gave the harmonic vibrations. Hirshfeld's charges and spins rest on spherical, spin-restricted Hartree–Fock atoms in their ground configurations, with fractional fillings.", "search": "A neutral's shapes, conformers and spins were searched with the learned potential OrbMol-v2, and then with DFT. Each ion was relaxed in its likely spins, first in def2-SVP, from the neutral's structure, from forms that the potential proposed and, with up to 8 atoms, from stretched and bent ones. It's the lowest form that any start reached, even if its bonds changed. Other isomers weren't searched for, and may lie lower.", "energies": "Differences of single points on those structures, with all electrons and scalar relativity (X2C), in x2c-TZVPPall with diffuse s, p and d functions (on H, x2c-TZVPall with a diffuse s). Each electronic state is the lowest found in ωB97X-D3(BJ), and the other methods start from it. Open shells are unrestricted, and so is a singlet where that was found to lower it. The main method is ωB97M-V, whose VV10 term is added after convergence, and B2GP-PLYP is a double hybrid. Each species has the spin that is lowest in ωB97M-V, unless all three other functionals put another lower. PBE0, and r²SCAN more so, tend to spread a hole or an extra electron too widely, which makes such ions too stable. An anion counts only if it holds its electron, in ωB97M-V and at its own structure, since the energy of one that doesn't depends on the basis.", "CCSD(T)": "On BHandHLYP's determinant of the same state, in x2c-QZVPPall with diffuse s to f functions (on H, x2c-TZVPPall with diffuse s and p). The empty orbitals are cut to the natural ones with fillings over about 10⁻⁴, and MP2 adds the rest. The valence is correlated, with the outer core of groups 1 to 12 and the filled d shell of groups 13 and 14. It isn't extrapolated to a complete basis.", "shared_terms": "Every method's value includes the same spin–orbit shift, from two-component X2C with Boettger's screening, in a split-valence basis, with 30% exact and 70% non-collinear Slater exchange, whose spin part is scaled where a transition metal's spin would otherwise change. In tests that scaling itself lowered a state by up to 0.14 eV (2% of an ionisation energy), and which states had it isn't recorded. The shift can also miss much of a degenerate level's lowering, which matters most in small radicals of heavy metals. Adiabatic values and thresholds are for 0 K, with the same unscaled zero-point energies. Vertical ones have none. An affinity is positive where the anion lies below the neutral.", "neutrals_whose_search_was_refined_in_PBE0-D3(BJ)_in_dft": ["TaF"]}, "checks_against_measurements": ["On 24 measured vertical ionisation energies of transition metals' compounds (d⁰ and d¹⁰ halides and oxides, metallocenes and two carbonyls), ωB97M-V is off by a mean of 0.22 eV (2.3%), which passes the limit of 5% that was set beforehand, as do its trends. It had no case like this one, so this counts as unchecked.", "On 23 measured adiabatic ionisation energies of transition metals' compounds (small oxides, carbonyls, Cp compounds and three monofluorides), ωB97M-V is off by a mean of 0.22 eV (2.9%), which passes the limit of 5% that was set beforehand, as do its trends. It had no case like this one, so this counts as unchecked.", "On 36 measured adiabatic electron affinities of transition metals' compounds (mostly oxides and carbonyls, with only two halides), ωB97M-V is off by a mean of 0.20 eV (9.8%), which passes the limit of 12% that was set beforehand, as do its trends. It had no case like this one, so this counts as unchecked.", "On 14 measured vertical detachment energies (two thirds of them of metal halides' closed-shell anions), ωB97M-V is off by a mean of 0.13 eV (2.7%), but that is too few to judge. It gave no value for 1 more. Its mean signed error is -2.0%, and its largest is 0.22 eV. Its differences between related molecules are 17% off, and 5 of the 5 that are clearly not zero have the right sign. The other methods' mean errors are PBE0-D3(BJ) 11.1% on 14, r²SCAN-D4 15.0% on 14, B2GP-PLYP-D3(BJ) 5.4% on 14, CCSD(T) 1.2% on 14.", "On 16 measured thresholds of dissociative ionisation (of halomethanes, three hydrides and three carbonyls), ωB97M-V is off by a mean of 0.25 eV (2.1%), which passes the limit of 3% that was set beforehand, as do its trends. It had no case like this one, so this counts as unchecked.", "Vertical affinities and the other thresholds have no check of their own."], "check_of_the_search": "120 of these molecules, of up to 25 atoms, were drawn at random and calculated again from other starts, with twice the search. Of 63 main-group ones, 59 kept their ionisation energies and adiabatic affinity within 0.05 eV (about 0.5% of an ionisation energy), and in 1 a value changed by over 0.2 eV or only one search found the ion. Of 57 with a transition metal, 54 kept their ionisation energies and adiabatic affinity within 0.05 eV (about 0.5% of an ionisation energy), and in none a value changed by over 0.2 eV or only one search found the ion.", "check_in_a_second_code": "Psi4 1.11 repeated ωB97M-V's single points for 56 small molecules drawn at random, from its own first guess and with no search for the electronic state. Of 99 adiabatic ionisation energies and affinities, 88 agree within 0.02 eV (about 0.2% of an ionisation energy, or 1% of an affinity), and 9 differ by over 0.1 eV. In 8 of those Psi4's total energies are the higher, as they would be if it stopped in a higher state. The median difference is 0.3 meV. ", "doubts": ["Some of these results are doubtful; see the notes after them."], "ionisation": {"vertical_ionisation_energy": {"eV": {"ωB97M-V": 7.34, "PBE0-D3(BJ)": 7.17, "r²SCAN-D4": 7.12, "B2GP-PLYP-D3(BJ)": 7.11, "CCSD(T)": 7.3}, "agreement": "They agree on its sign, and span 0.23 eV (3% of ωB97M-V's).", "of_which_eV": {"spin–orbit": 0.07}}, "adiabatic_ionisation_energy": {"eV": {"ωB97M-V": 7.19, "PBE0-D3(BJ)": 7.0, "r²SCAN-D4": 6.95, "B2GP-PLYP-D3(BJ)": 6.95, "CCSD(T)": 7.18}, "agreement": "They agree on its sign, and span 0.24 eV (3% of ωB97M-V's).", "of_which_eV": {"zero-point": 0.02, "spin–orbit": 0.06}}, "the_ion's_relaxation_from_the_neutral's_structure_in_ωB97M-V_eV": -0.16, "the_orbital_that_is_emptied_in_ωB97M-V": {"percent_on": {"Ta 6s": 56, "Ta 5d": 36, "beyond the free atoms' filled and partly filled shells": 6}, "rms_radius_Å": 1.7, "note": "One of the two states is a broken-symmetry singlet, which can make this orbital too local.", "without_that_electron_it_is_a": "doublet"}}, "attachment": {"vertical_electron_affinity": {"eV": {"ωB97M-V": 1.01, "PBE0-D3(BJ)": 0.98, "r²SCAN-D4": 1.0, "B2GP-PLYP-D3(BJ)": 0.91, "CCSD(T)": 1.01}, "agreement": "They agree on its sign, and span 0.10 eV (10% of ωB97M-V's).", "of_which_eV": {"spin–orbit": 0.13}}, "adiabatic_electron_affinity": {"eV": {"ωB97M-V": 1.35, "PBE0-D3(BJ)": 1.2, "r²SCAN-D4": 1.19, "B2GP-PLYP-D3(BJ)": 1.3, "CCSD(T)": 1.33}, "agreement": "They agree on its sign, and span 0.16 eV (12% of ωB97M-V's).", "of_which_eV": {"zero-point": 0.04, "spin–orbit": 0.11}}, "anion's_vertical_detachment_energy": {"eV": {"ωB97M-V": 1.79, "PBE0-D3(BJ)": 1.68, "r²SCAN-D4": 1.67, "B2GP-PLYP-D3(BJ)": 1.74, "CCSD(T)": 1.82}, "agreement": "They agree on its sign, and span 0.15 eV (8% of ωB97M-V's).", "of_which_eV": {"spin–orbit": 0.14}}, "the_ion's_relaxation_from_the_neutral's_structure_in_ωB97M-V_eV": -0.31, "the_extra_electron's_orbital_in_the_relaxed_anion_in_ωB97M-V": {"percent_on": {"Ta 5d": 84, "Ta 6s": 12}, "rms_radius_Å": 1.5, "note": "One of the two states is a broken-symmetry singlet, which can make this orbital too local.", "without_that_electron_it_is_a": "singlet"}}, "breaking": {"a_threshold_is": "The least energy that an electron has to bring, for two parts at rest in their lowest forms. An ion can appear later than that, since no barrier or rate of breaking is calculated, and attachment happens only at the molecule's resonances, which aren't calculated either. A negative threshold means that the step gives out energy. To break a bond into neutrals or an ion pair, an electron usually has to excite the molecule first, which can take several eV more than the energy given. Only the breaks that are listed were calculated, and another, such as one within a ligand or the loss of H2 or HX, may need less.", "breaks": [{"parts": [{"species": "TaF", "name": "tantalum monofluoride", "spins": {"TaF": "triplet", "TaF⁺": "quartet", "TaF⁻": "quartet"}, "in_ωB97M-V_eV": {"adiabatic ionisation energy": 7.74, "adiabatic electron affinity": 0.55}}, {"species": "NtBu", "name": "tert-butylnitrene", "spins": {"NtBu": "triplet", "NtBu⁺": "doublet", "NtBu⁻": "doublet"}, "in_ωB97M-V_eV": {"adiabatic ionisation energy, to NtBu⁺ (rearranged)": 6.0, "adiabatic electron affinity": 0.28}, "notes": ["NtBu⁺ has 1 stretched or broken C–C bond (2.60 Å) and 1 new C–N contact at a bonding distance (1.42 Å)."]}], "thresholds": [{"bond dissociation energy at 0 K": "Ta(NtBu)F → TaF + NtBu", "eV": {"ωB97M-V": 5.74, "PBE0-D3(BJ)": 5.92, "r²SCAN-D4": 6.09, "B2GP-PLYP-D3(BJ)": 6.23, "CCSD(T)": 6.01}, "agreement": "They agree on its sign, and span 0.49 eV (9% of ωB97M-V's).", "of_which_eV": {"zero-point": -0.11, "spin–orbit": -0.12}}, {"dissociative ionisation": "e⁻ + Ta(NtBu)F → TaF⁺ + NtBu + 2 e⁻", "eV": {"ωB97M-V": 13.49, "PBE0-D3(BJ)": 13.37, "r²SCAN-D4": 13.42, "B2GP-PLYP-D3(BJ)": 13.81, "CCSD(T)": 13.72}, "agreement": "They agree on its sign, and span 0.44 eV (3% of ωB97M-V's).", "of_which_eV": {"zero-point": -0.1, "spin–orbit": 0.06}, "dissociation_energy_of_Ta(NtBu)F⁺_into_these_in_ωB97M-V_eV": 6.3}, {"dissociative ionisation": "e⁻ + Ta(NtBu)F → TaF + NtBu⁺ (rearranged) + 2 e⁻", "eV": {"ωB97M-V": 11.75, "PBE0-D3(BJ)": 11.85, "r²SCAN-D4": 11.99, "B2GP-PLYP-D3(BJ)": 12.24, "CCSD(T)": 12.15}, "agreement": "They agree on its sign, and span 0.49 eV (4% of ωB97M-V's).", "of_which_eV": {"zero-point": -0.11, "spin–orbit": -0.12}, "dissociation_energy_of_Ta(NtBu)F⁺_into_these_in_ωB97M-V_eV": 4.56}, {"dissociative attachment": "e⁻ + Ta(NtBu)F → TaF⁻ + NtBu", "eV": {"ωB97M-V": 5.2, "PBE0-D3(BJ)": 5.23, "r²SCAN-D4": 5.3, "B2GP-PLYP-D3(BJ)": 5.69, "CCSD(T)": 5.44}, "agreement": "They agree on its sign, and span 0.49 eV (9% of ωB97M-V's).", "of_which_eV": {"zero-point": -0.12, "spin–orbit": 0.02}, "dissociation_energy_of_Ta(NtBu)F⁻_into_these_in_ωB97M-V_eV": 6.55}, {"dissociative attachment": "e⁻ + Ta(NtBu)F → TaF + NtBu⁻", "eV": {"ωB97M-V": 5.47, "PBE0-D3(BJ)": 5.72, "r²SCAN-D4": 5.81, "B2GP-PLYP-D3(BJ)": 5.99, "CCSD(T)": 5.68}, "agreement": "They agree on its sign, and span 0.52 eV (10% of ωB97M-V's).", "of_which_eV": {"zero-point": -0.19, "spin–orbit": -0.12}, "dissociation_energy_of_Ta(NtBu)F⁻_into_these_in_ωB97M-V_eV": 6.82}, {"ion pair": "e⁻ + Ta(NtBu)F → TaF⁻ + NtBu⁺ (rearranged) + e⁻", "eV": {"ωB97M-V": 11.2, "PBE0-D3(BJ)": 11.15, "r²SCAN-D4": 11.2, "B2GP-PLYP-D3(BJ)": 11.69, "CCSD(T)": 11.58}, "agreement": "They agree on its sign, and span 0.54 eV (5% of ωB97M-V's).", "of_which_eV": {"zero-point": -0.12, "spin–orbit": 0.02}}]}, {"parts": [{"species": "Ta(NtBu)", "name": "(tert-butylimido)tantalum", "spins": {"Ta(NtBu)": "doublet", "Ta(NtBu)⁺": "singlet", "Ta(NtBu)⁻": "triplet"}, "in_ωB97M-V_eV": {"adiabatic ionisation energy": 6.89, "adiabatic electron affinity": 0.41}}, {"species": "F", "name": "fluorine atom", "spins": {"F": "doublet", "F⁺": "triplet", "F⁻": "singlet"}, "in_ωB97M-V_eV": {"adiabatic ionisation energy": 17.43, "adiabatic electron affinity": 3.34}}], "thresholds": [{"bond dissociation energy at 0 K": "Ta(NtBu)F → Ta(NtBu) + F", "eV": {"ωB97M-V": 6.14, "PBE0-D3(BJ)": 6.12, "r²SCAN-D4": 6.4, "B2GP-PLYP-D3(BJ)": 6.07, "CCSD(T)": 6.09}, "agreement": "They agree on its sign, and span 0.33 eV (5% of ωB97M-V's).", "of_which_eV": {"zero-point": -0.05, "spin–orbit": -0.13}}, {"dissociative ionisation": "e⁻ + Ta(NtBu)F → Ta(NtBu)⁺ + F + 2 e⁻", "eV": {"ωB97M-V": 13.03, "PBE0-D3(BJ)": 12.86, "r²SCAN-D4": 13.03, "B2GP-PLYP-D3(BJ)": 12.84, "CCSD(T)": 13.06}, "agreement": "They agree on its sign, and span 0.22 eV (2% of ωB97M-V's).", "of_which_eV": {"zero-point": -0.04, "spin–orbit": 0.01}, "dissociation_energy_of_Ta(NtBu)F⁺_into_these_in_ωB97M-V_eV": 5.84}, {"dissociative ionisation": "e⁻ + Ta(NtBu)F → Ta(NtBu) + F⁺ + 2 e⁻", "eV": {"ωB97M-V": 23.57, "PBE0-D3(BJ)": 23.55, "r²SCAN-D4": 23.92, "B2GP-PLYP-D3(BJ)": 23.44, "CCSD(T)": 23.42}, "agreement": "They agree on its sign, and span 0.50 eV (2% of ωB97M-V's).", "of_which_eV": {"zero-point": -0.05, "spin–orbit": -0.12}, "dissociation_energy_of_Ta(NtBu)F⁺_into_these_in_ωB97M-V_eV": 16.38}, {"dissociative attachment": "e⁻ + Ta(NtBu)F → Ta(NtBu)⁻ + F", "eV": {"ωB97M-V": 5.74, "PBE0-D3(BJ)": 5.57, "r²SCAN-D4": 5.77, "B2GP-PLYP-D3(BJ)": 5.84, "CCSD(T)": 5.6}, "agreement": "They agree on its sign, and span 0.27 eV (5% of ωB97M-V's).", "of_which_eV": {"zero-point": -0.09, "spin–orbit": 0.03}, "dissociation_energy_of_Ta(NtBu)F⁻_into_these_in_ωB97M-V_eV": 7.09}, {"dissociative attachment": "e⁻ + Ta(NtBu)F → Ta(NtBu) + F⁻", "eV": {"ωB97M-V": 2.81, "PBE0-D3(BJ)": 2.9, "r²SCAN-D4": 3.11, "B2GP-PLYP-D3(BJ)": 2.71, "CCSD(T)": 2.75}, "agreement": "They agree on its sign, and span 0.40 eV (14% of ωB97M-V's).", "of_which_eV": {"zero-point": -0.05, "spin–orbit": -0.12}, "dissociation_energy_of_Ta(NtBu)F⁻_into_these_in_ωB97M-V_eV": 4.16}, {"ion pair": "e⁻ + Ta(NtBu)F → Ta(NtBu)⁺ + F⁻ + e⁻", "eV": {"ωB97M-V": 9.69, "PBE0-D3(BJ)": 9.64, "r²SCAN-D4": 9.75, "B2GP-PLYP-D3(BJ)": 9.49, "CCSD(T)": 9.71}, "agreement": "They agree on its sign, and span 0.26 eV (3% of ωB97M-V's).", "of_which_eV": {"zero-point": -0.04, "spin–orbit": 0.01}}]}], "notes": ["In ωB97M-V the lowest dissociative ionisation here is e⁻ + Ta(NtBu)F → TaF + NtBu⁺ (rearranged) + 2 e⁻, at 11.75 eV. It's the lowest in the other methods too.", "Of the thresholds given, the lowest whose ion keeps its own bonds is e⁻ + Ta(NtBu)F → Ta(NtBu)⁺ + F + 2 e⁻, at 13.03 eV.", "In ωB97M-V the lowest dissociative attachment here is e⁻ + Ta(NtBu)F → Ta(NtBu) + F⁻, at 2.81 eV. It's the lowest in the other methods too."]}, "structures": [{"species": "Ta(NtBu)F", "spin": "singlet", "⟨S²⟩_in_ωB97M-V": 0.31, "spins_relaxed": ["singlet", "triplet"], "electronic_energies_of_other_low_spins_over_this_one_eV": {"triplet": {"ωB97M-V": 0.38, "PBE0-D3(BJ)": 0.21, "r²SCAN-D4": 0.18, "B2GP-PLYP-D3(BJ)": 0.29}}, "starts_relaxed": {"by the learned potential": 66, "by DFT": 4}, "in_ωB97X-D3(BJ)": {"parts": [{"part": "Ta", "count": 1, "Hirshfeld_charge_e": 0.45, "Hirshfeld_spin": 0.0}, {"part": "NtBu", "count": 1, "distances_Å": {"Ta–N": 1.737}, "Hirshfeld_charge_e": -0.21, "Hirshfeld_spin": 0.0}, {"part": "F", "count": 1, "distances_Å": {"Ta–F": 1.876}, "Hirshfeld_charge_e": -0.24, "Hirshfeld_spin": 0.0}], "angles_degrees": {"F–Ta–N": [115]}, "zero_point_energy_eV": 3.509, "atoms_Å": "Ta 0.000 0.000 0.000; C 1.167 -3.467 -1.195; C 1.039 -2.974 0.252; C 0.165 -3.933 1.071; C 2.425 -2.828 0.895; N 0.402 -1.673 0.238; H 0.175 -3.538 -1.666; H 1.781 -2.769 -1.786; H 1.642 -4.461 -1.225; H -0.837 -4.016 0.623; H 0.053 -3.564 2.102; H 0.619 -4.936 1.104; H 3.045 -2.127 0.316; H 2.940 -3.802 0.931; H 2.333 -2.443 1.922; F 1.278 0.998 -0.944"}}, {"species": "Ta(NtBu)F⁺", "spin": "doublet", "⟨S²⟩_in_ωB97M-V": 0.75, "starts_relaxed": {"by the learned potential": 24, "by DFT": 3}, "in_ωB97X-D3(BJ)": {"parts": [{"part": "Ta", "count": 1, "Hirshfeld_charge_e": 1.1, "Hirshfeld_spin": 1.02}, {"part": "NtBu", "count": 1, "distances_Å": {"Ta–N": 1.71}, "Hirshfeld_charge_e": 0.05, "Hirshfeld_spin": -0.03}, {"part": "F", "count": 1, "distances_Å": {"Ta–F": 1.831}, "Hirshfeld_charge_e": -0.15, "Hirshfeld_spin": 0.01}], "angles_degrees": {"F–Ta–N": [105]}, "zero_point_energy_eV": 3.525, "atoms_Å": "Ta 0.000 0.000 0.000; C 1.287 -3.625 -0.932; C 1.160 -2.906 0.416; C 0.285 -3.698 1.395; C 2.533 -2.588 1.017; N 0.482 -1.632 0.164; H 0.297 -3.816 -1.374; H 1.889 -3.036 -1.639; H 1.786 -4.594 -0.781; H -0.712 -3.889 0.969; H 0.172 -3.160 2.348; H 0.760 -4.668 1.603; H 3.140 -1.989 0.322; H 3.070 -3.527 1.219; H 2.432 -2.040 1.966; F 1.423 0.981 0.607"}}, {"species": "Ta(NtBu)F⁻", "spin": "doublet", "⟨S²⟩_in_ωB97M-V": 0.76, "spins_relaxed": ["doublet", "quartet"], "starts_relaxed": {"by the learned potential": 48, "by DFT": 4}, "in_ωB97X-D3(BJ)": {"parts": [{"part": "Ta", "count": 1, "Hirshfeld_charge_e": -0.06, "Hirshfeld_spin": 1.02}, {"part": "NtBu", "count": 1, "distances_Å": {"Ta–N": 1.806}, "Hirshfeld_charge_e": -0.58, "Hirshfeld_spin": -0.02}, {"part": "F", "count": 1, "distances_Å": {"Ta–F": 1.981}, "Hirshfeld_charge_e": -0.36, "Hirshfeld_spin": 0.01}], "angles_degrees": {"F–Ta–N": [157]}, "zero_point_energy_eV": 3.466, "atoms_Å": "Ta 0.000 0.000 0.000; C 0.950 -3.694 -1.071; C 0.874 -3.084 0.341; C -0.073 -3.933 1.210; C 2.279 -3.086 0.972; N 0.377 -1.746 0.265; H -0.048 -3.677 -1.536; H 1.623 -3.090 -1.701; H 1.319 -4.737 -1.051; H -1.084 -3.925 0.771; H -0.142 -3.495 2.218; H 0.273 -4.980 1.296; H 2.963 -2.477 0.359; H 2.691 -4.109 1.059; H 2.235 -2.632 1.975; F 0.272 1.835 -0.696"}}], "notes_on_the_results": {"doubts": ["ωB97M-V is 0.41 eV from CCSD(T) for e⁻ + Ta(NtBu)F → TaF + NtBu⁺ (rearranged) + 2 e⁻ (and over 0.35 eV for 1 more threshold), so the main value is unsure.", "CCSD(T) is unsure, since its triples move it by 0.60 eV for e⁻ + Ta(NtBu)F → TaF⁺ + NtBu + 2 e⁻.", "In ωB97M-V, Ta(NtBu)F is a mixture of spins (⟨S²⟩ is 0.31, against 0.00 for a pure singlet), and no energy is corrected for that.", "In the reference determinant of CCSD(T), TaF is a mixture of spins (⟨S²⟩ is 2.16, against 2.00 for a pure triplet), which makes CCSD(T) and B2GP-PLYP-D3(BJ) less sure.", "The methods disagree on the spin of Ta(NtBu)⁺: the triplet is lower in PBE0-D3(BJ) and r²SCAN-D4, by up to 0.06 eV. The relaxed Ta(NtBu)⁺ is taken as the singlet in every method.", "In ωB97M-V, Ta(NtBu)⁺ is a mixture of spins (⟨S²⟩ is 0.63, against 0.00 for a pure singlet), and no energy is corrected for that.", "In the reference determinant of CCSD(T), Ta(NtBu)⁻ is a mixture of spins (⟨S²⟩ is 2.20, against 2.00 for a pure triplet), which makes CCSD(T) and B2GP-PLYP-D3(BJ) less sure.", "In the reference determinant of B2GP-PLYP-D3(BJ), Ta(NtBu)F⁻ at the neutral's structure is a mixture of spins (⟨S²⟩ is 0.95, against 0.75 for a pure doublet), which makes B2GP-PLYP-D3(BJ) less sure.", "In ωB97M-V, Ta(NtBu)F at the anion's structure is a mixture of spins (⟨S²⟩ is 0.60, against 0.00 for a pure singlet), and no energy is corrected for that."]}, "run_times": ["search over shapes, conformers and spins, with the learned potential OrbMol-v2, 3 runs (14 to 16 atoms): 24 to 78 s each on 4 vCPUs (AMD EPYC).", "ωB97X-D3(BJ) relaxations of a neutral species, with its vibrations, and its single points in four functionals and with spin–orbit coupling, and its ions at that structure, its Hartree–Fock orbitals and its dipole in small fields, in PySCF, 2 runs (15 to 16 atoms): 1,740 to 2,586 s each on 8 vCPUs (AMD EPYC).", "CCSD(T) in a quadruple-zeta basis, in PySCF, 6 runs (16 atoms): 3,363 to 9,487 s each on 32 vCPUs (AMD EPYC, Intel Xeon).", "search over the ions' shapes, conformers and spins, with the learned potential OrbMol-v2, 3 runs (14 to 16 atoms): 40 to 147 s each on 4 vCPUs (AMD EPYC).", "ωB97X-D3(BJ) relaxations of a cation, with its vibrations, and its single points in four functionals and with spin–orbit coupling, in PySCF, 2 runs (15 to 16 atoms): 1,003 to 1,278 s each on 8 vCPUs (AMD EPYC).", "ωB97X-D3(BJ) relaxations of an anion, with its vibrations, and its single points in four functionals and with spin–orbit coupling, in PySCF, 2 runs (15 to 16 atoms): 1,563 to 2,100 s each on 8 vCPUs (AMD EPYC).", "ωB97X-D3(BJ) relaxations of a neutral species, with its vibrations, and its single points in four functionals and with spin–orbit coupling, and its ions at that structure, its Hartree–Fock orbitals and its dipole in small fields, in PySCF, 3 runs (1 to 14 atoms): 14 to 732 s each on 4 vCPUs (AMD EPYC).", "CCSD(T) in a quadruple-zeta basis, in PySCF, 6 runs (1 to 2 atoms): 7 to 282 s each on 4 vCPUs (AMD EPYC).", "ωB97X-D3(BJ) relaxations of a cation, with its vibrations, and its single points in four functionals and with spin–orbit coupling, in PySCF, 3 runs (1 to 14 atoms): 10 to 588 s each on 4 vCPUs (AMD EPYC).", "ωB97X-D3(BJ) relaxations of an anion, with its vibrations, and its single points in four functionals and with spin–orbit coupling, in PySCF, 3 runs (1 to 14 atoms): 13 to 656 s each on 4 vCPUs (AMD EPYC).", "CCSD(T) in a quadruple-zeta basis, in PySCF, 6 runs (14 atoms): 559 to 909 s each on 8 vCPUs (AMD EPYC, Intel Xeon).", "CCSD(T) in a quadruple-zeta basis, in PySCF, 6 runs (15 atoms): 2,338 to 6,624 s each on 16 vCPUs (AMD EPYC).", "a repeat of two charges' ωB97M-V single points, for the orbital between them, in PySCF, 3 runs (16 atoms): 196 to 318 s each on 8 vCPUs (AMD EPYC)."]}